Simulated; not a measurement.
{"formula": "Ag2ZnF5", "space_group": "Cmcm", "property": "magnetic ordering temperature, exchange couplings and magnons", "method": {"name": "r²SCAN linear response, with a classical Monte Carlo", "program": "The DFT code and UppASD 6.0.2", "known_error": "Our tests had too few crystals with such spins to give its error, but a weak ferromagnet's temperature can be over ten times too high."}, "notes": ["These values belong to the calculated collinear order, which may well not be the real one, and another order would have others.", "The spins are turned slightly, with all the electrons free to relax, and the energy is mapped on E = −Σ J e·e over pairs of unit vectors, so a positive J favours parallel spins.", "The response is on a k-mesh of 540 points, with 172 empty bands and a smearing of 0.1 eV.", "The model leaves out anisotropy, which can hold a collinear order against a small gain.", "The Curie–Weiss temperature is much rougher than an ordering temperature, and can have the wrong sign where couplings compete.", "A coupling's neighbours are the number of such pairs that an atom of its first site has, on average.", "The remaining notes are on the crystal's structure and ground state.", "Without a U, r²SCAN can turn an insulating oxide or halide with moments into a metal.", "r²SCAN can give a metal moments that are too large, or that the real one lacks, and can choose the wrong order."], "caution": "Some of these results are doubtful; see the notes after them.", "values": {"neel_temperature_K": null, "mean_field_temperature_K": null, "curie_weiss_temperature_K": 122, "model_keeps_the_order": false, "magnon_bandwidth_meV": null, "mean_spins_with_what_they_induce_μB": {"Ag": 0.47}, "chief_couplings": [{"pair": "Ag–Ag", "distance_Å": 3.51, "neighbours": 1, "spins": "opposed", "J_meV": 0.49}, {"pair": "Ag–Ag", "distance_Å": 3.58, "neighbours": 2, "spins": "opposed", "J_meV": -0.04}, {"pair": "Ag–Ag", "distance_Å": 3.64, "neighbours": 1, "spins": "opposed", "J_meV": 1.0}, {"pair": "Ag–Ag", "distance_Å": 4.32, "neighbours": 2, "spins": "parallel", "J_meV": 18.5}, {"pair": "Ag–Ag", "distance_Å": 5.57, "neighbours": 2, "spins": "opposed", "J_meV": -1.9}, {"pair": "Ag–Ag", "distance_Å": 8.64, "neighbours": 2, "spins": "parallel", "J_meV": -2.1}, {"pair": "Ag–Ag", "distance_Å": 8.64, "neighbours": 4, "spins": "parallel", "J_meV": 0.0}]}, "structure": {"cell": {"a": 4.317, "b": 10.899, "c": 10.53}, "sites": [["Ag", "8f", 0, 0.1466, 0.0831], ["Zn", "4c", 0, 0.8118, 0.25], ["F", "4c", 0, 0.2785, 0.25], ["F", "8f", 0, 0.0706, 0.6136], ["F", "8f", 0, 0.3227, 0.6101]], "relaxed_in": "r²SCAN", "starting_structure": "a calculated one from the Alexandria database"}, "ground_state": {"method": "r²SCAN", "program": "dft", "energy_above_hull_meV_per_atom": 74, "magnetic_order": "antiferromagnetic", "kind_of_order_is_decided_in_this_method": false}, "notes_on_the_results": {"notes": ["An oxide or a halide without a gap is often a false metal, whose couplings can be far from the real crystal's.", "In this calculation it is a metal. Divalent silver is like divalent copper, for which KCuF₃ came out over four times too warm, and it has hardly been tested here.", "All of one atom's couplings add up to: Ag +35.6 meV. In such a sum each counts as positive where it favours this order. The model fades them out between 7 and 14 Å, and each sum is of the faded ones, though the chief couplings are given whole. In the model, parallel spins lie 2.0 meV per spin above this order, with the structure held.", "Cooled in UppASD, the model ends in another collinear order, 0.60 meV per spin below this order. That gain is 3.3% of the cooled state's energy. In that state the Ag–Ag pairs at 3.64 Å that are opposed in this order have a mean cosine of +1.00, and the Ag–Ag pairs at 5.65 Å that are opposed in this order have a mean cosine of +1.00.", "In a classical Monte Carlo (UppASD) the cooled state orders at 31 K, against 142 K in mean field. Since that state isn't the collinear order that was calculated, neither of its temperatures is given as a value. In one direction its order has next to no stiffness, since its layers or chains are hardly coupled or since couplings cancel, and a lone layer or chain of such spins never quite orders. So the Monte Carlo's figure is only an estimate: the temperature at which the order spreads across the finite sample that was simulated, or across one of its layers. Whether and where the real crystal orders would depend on its anisotropy and on quantum fluctuations, which are left out.", "The remaining notes are on the crystal's structure and ground state.", "Another structure of this formula, one from Alexandria in space group Cc, lies 36 meV per atom below the crystal.", "The magnetic order is undecided, since the lowest states are too close to rank with confidence."]}, "run_times": {"this_property": ["r²SCAN single point (16 atoms, 80 k-points, spin-polarised, light settings): 25 s on 4 vCPUs (AMD EPYC).", "r²SCAN single point with exchange couplings (16 atoms, 540 k-points, spin-polarised): 47 min on 32 vCPUs (AMD EPYC).", "UppASD, classical Heisenberg Monte Carlo temperature scan with the model's ground state (4 spins and 378 couplings per cell, supercells of some thousands of spins): 40 s on 16 vCPUs (AMD EPYC).", "Together these used 25 vCPU-hours."]}}